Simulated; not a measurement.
{"formula": "Pd2ZrGa", "space_group": "Fm-3m", "property": "relaxed structure and ground state", "method": {"name": "r²SCAN", "program": "VASP 6.6.1", "in_general": "The crystal is relaxed with density functional theory in VASP, a plane-wave PAW code, using r²SCAN, a meta-GGA functional, with spin. DFT starts from a learned potential's guess (PET-MAD or PET-OMat) where that lies near the starting structure, and from the starting structure too where the guess goes far. A few collinear magnetic orders are tried wherever a moment survives, and the relaxation keeps the starting symmetry unless such an order lowers it. All this is at 0 K, for perfectly ordered crystals, without zero-point energy, spin–orbit coupling, a Hubbard U or long-range dispersion forces. VASP gives the energies, forces and stresses, and our own optimiser moves the atoms and the cell, with the stress corrected for the finite cutoff."}, "structure": {"cell": {"a": 6.413}, "sites": [["Pd", "8c", 0.25, 0.25, 0.25], ["Zr", "4a", 0, 0, 0], ["Ga", "4b", 0.5, 0.5, 0.5]], "relaxed_in": "r²SCAN", "starting_structure": "a calculated one from the Materials Cloud three-dimensional crystals database, as copied in the data set Massive Atomic Diversity", "before_relaxation": {"space_group": "Fm-3m", "cell": {"a": 6.366}, "sites": [["Pd", "8c", 0.25, 0.25, 0.25], ["Zr", "4a", 0, 0, 0], ["Ga", "4b", 0.5, 0.5, 0.5]]}}, "values": {"volume_Å3_per_atom": 16.48, "density_g_per_cm3": 9.41, "formation_energy_eV_per_atom": -0.747, "cohesive_energy_eV_per_atom": 4.92, "band_gap_eV": 0.0, "magnetic_order": "none"}, "notes_on_the_results": {"notes": ["Relaxed Pd₂ZrGa: space group Fm-3m, 4 atoms in the primitive cell, 16.48 Å³ per atom, 9.41 g/cm³", "Neighbours: Pd has 4 Zr at 2.78 Å, 4 Ga at 2.78 Å and 6 Pd at 3.21 Å. Zr has 8 Pd at 2.78 Å and 6 Ga at 3.21 Å. Ga has 8 Pd at 2.78 Å and 6 Zr at 3.21 Å.", "Formation energy: −0.747 eV per atom, from fcc Pd (space group Fm-3m, ferromagnetic in r²SCAN, unlike the real metal; the moments lower it by about 10 meV per atom), ω-Zr (space group P6/mmm, lower in r²SCAN than its usual form) and α-Ga (space group Cmce).", "Cohesive energy: 4.92 eV per atom, from free atoms. The elements' own are Pd 4.09, Zr 5.68, Ga 2.84. These all leave out spin–orbit coupling, which usually lowers a free atom's energy more than a bound one's, and so would probably lower the crystal's cohesive energy by up to about 0.05 eV per atom.", "Magnetism: no moments. No lower state came from starting with parallel spins.", "Band gap (r²SCAN): none, so it is a metal. The density of states at the Fermi level, averaged over about 0.1 eV, is 0.65 per eV per atom."]}, "run_times": {"this_calculation": ["VASP, r²SCAN single point, 3 runs (4 atoms, light settings): from 70 s (7×7×7 k-mesh) to 2.2 min (7×7×7 k-mesh, spin-polarised) on 4 vCPUs (AMD EPYC), summing to 5.0 min.", "The learned potential PET-OMat, finite-difference Hessian to precondition DFT's relaxation, 2 runs (4 atoms): 9 s each on 4 vCPUs (Intel Xeon).", "VASP, r²SCAN relaxation (4 atoms, 7×7×7 k-mesh, 2 steps): 66 s on 4 vCPUs (AMD EPYC).", "VASP, r²SCAN relaxation (4 atoms, 12×12×12 k-mesh, 2 steps): 2.4 min on 16 vCPUs (Intel Xeon).", "VASP, r²SCAN single point with band energies (4 atoms, 9×9×9 k-mesh, bands at 72 k-points): 3.5 min on 4 vCPUs (AMD EPYC).", "Together these used 78 vCPU-minutes."]}}